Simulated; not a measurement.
{"formula": "BaSrCu2", "space_group": "P6_3mc", "property": "optical response and colour of a metal", "method": {"name": "r²SCAN+rVV10", "program": "dft", "known_error": "In our tests on 21 metals, its reflectance near 633 nm missed the measured one by 4 percentage points in the median, but by 19 to 28 in copper, TiN and AuAl₂, and in an earlier test by 38 in VN."}, "notes": ["The spectrum is that of independent particles, without local fields or spin–orbit coupling. The free electrons' damping isn't calculated, but taken as 0.1 eV. The transitions between bands are smeared by 0.1 eV, and their lifetimes, which would smooth peaks and dips, are left out.", "A reflectance is a flat surface's at normal incidence, and the colour is that of its mirror reflection in daylight. They and ε are means over polarisations. The film is free-standing and has that mean ε, and the sunlight is AM1.5G. The sphere is far smaller than the wavelength, and a value for a range is a mean over photon energy.", "r²SCAN+rVV10 puts the filled d bands of Cu too high, so any transitions from them begin too low, in a true metal by some tenths of an eV. Local fields would change ε most for light polarised perpendicular to its layers.", "The lowest plasmon is taken as the first energy at which ε₁ rises through zero with an ε₂ under 2, or under 5 if that zero is sharp. The strongest peak of energy loss can lie far higher."], "values": {"unscreened_plasma_energy_of_free_electrons_eV": 2.88, "polarisation_of_plasmon_and_onset": "none, as they are those of the mean ε", "lowest_plasmon_eV": 7.07, "interband_onset_eV": null, "reflectance_percent": {"450 nm": 42, "550 nm": 57, "633 nm": 72, "650 nm": 71}, "permittivity_at_633_nm": {"ε1": -11, "ε2": 7.7}, "interband_ε2": {"0.5 eV": 72, "0.75 eV": 43, "1 eV": 28, "1.25 eV": 21, "1.5 eV": 17, "2 eV": 6.5, "3 eV": 4.9, "5 eV": 2.4}, "plasmonic_quality_−ε1/ε2_at_633_nm": 1.4, "colour_CIELAB": {"L*": 82, "a*": 4, "b*": 16, "C*": 16}, "sunlight_absorbed_by_an_opaque_piece_percent": 37, "daylight_through_a_10_nm_film_percent": 52, "width_of_hyperbolic_range_eV": 0.0, "absorption_of_a_small_sphere_in_water_um2_per_um3": {"400 to 700 nm": 39, "700 to 1350 nm": 7.0}, "mean_interband_ε2_from_800_to_2500_nm": 33}, "structure": {"cell": {"a": 4.334, "c": 16.016}, "sites": [["Ba", "2b", "1/3", "2/3", 0], ["Sr", "2b", "1/3", "2/3", 0.2547], ["Cu", "2a", 0, 0, 0.1328], ["Cu", "2b", "1/3", "2/3", 0.6329]], "relaxed_in": "r²SCAN+rVV10", "starting_structure": "a calculated one from the Open Quantum Materials Database"}, "ground_state": {"method": "r²SCAN+rVV10", "program": "dft", "energy_above_hull_meV_per_atom": 5, "magnetic_order": "none"}, "notes_on_the_results": {"notes": ["The free electrons' plasma energy is 2.88 eV (2.9 across c and 2.8 along c). With the transitions between bands, the lowest plasmon lies at 7.07 eV, where the mean ε₁ rises through zero and ε₂, with the free electrons' part, is 1.2. By axis, the lowest plasmons are: 6.23 eV across c and none under 8 eV (a zero at 2.91 eV is too damped) along c. Along no principal axis does ε₁ rise through zero within 10% of 7.07 eV, so that plasmon belongs to the mean ε alone.", "The mean ε₂ of the transitions between bands is already over 1 at 0.3 eV, the lowest energy that is looked at, so no onset is given. A clear window, in which it stays under 1 just above the plasmon, is looked for only where the plasmon lies under 5 eV.", "At 633 nm, by axis, ε is −14 + 8.6i across c and −5.8 + 6.0i along c. Depending on the polarisation, it reflects 77% across c and 61% along c, a contrast of 16 points.", "Between 0.5 and 5 eV, a small sphere of it in water absorbs with its most prominent peak at 4.60 eV, where its cross-section for each volume is 126 μm² per μm³ and ε is −2.0 + 2.2i for the polarisation that absorbs most. The sphere's plasmon needs ε₁ near −3.5 and a small ε₂.", "From 6.24 eV to 8 eV, the highest that is looked at, ε₁ is negative for one polarisation and positive for another, and that is the widest of several such stretches. But to count as hyperbolic it has to be larger in size than ε₂ in both, and no such range is 0.05 eV wide. Within that stretch it comes nearest at 7.14 eV, where ε is 0.17 + 1.2i across c and −0.18 + 1.2i along c."]}, "run_times": {"this_property": ["r²SCAN+rVV10 single point with independent-particle optics (8 atoms, 300 k-points, 149 bands, k·p interpolation between the k-points): 1.7 min on 4 vCPUs (AMD EPYC)."]}}